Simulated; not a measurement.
{"conductor": "TaAs (TaAs type)", "space_group": "I4_1md (109)", "shape": "a free-standing (001) film whose faces are the two unlike sides of one cut, with the upper ending in Ta", "atoms_in_the_bare_cut's_repeat": "Ta8As8", "nominal_thickness_nm_at_r²SCAN's_lattice": 2.34, "series": ["The (001) films of TaAs (TaAs type) whose faces are the two unlike sides of one cut, with the upper ending in Ta"], "about": "The ballistic conductance counts the channels that are open along the current, with the atoms at rest. It's the most that this perfect periodic structure could pass, with ideal contacts, and isn't a resistivity: a real line conducts far less once it's longer than a mean free path, and roughness can scatter its surface's states most.", "method": "Plane-wave PAW DFT in VASP, in r²SCAN, PBEsol and RPBE, at 450 eV, with the datasets As and Ta_pv, about 15 Å of vacuum and no dipole correction. The structure is r²SCAN's, and in PBEsol and RPBE it's scaled evenly to that method's own bulk volume, without being relaxed again. The self-consistent run, which gives the work function, has a Gaussian smearing of 0.06 eV, and k-points that span 60 Å or more. In its fixed potential we took the bands and their slopes at 289 k-points in r²SCAN. Our own script then continued each level linearly across its cell of that mesh, found the chemical potential at 300 K, and averaged the number of open channels over the electrons' energies. The bulk's values are calculated likewise, along the same direction, with our tests' finer mesh and shorter step, which may still leave them a few per cent too high. The nominal thickness is that of a layer that holds the conductor's atoms at the bulk's mean volume for an atom. The excess energy is at 0 K, over as much of the bulk crystal as its atoms make. 1 fΩ m² is 10⁻¹⁵ Ω m², and one quantum is 77.5 µS.", "structure_found_by": "It's a flat cut through the crystal. It keeps r²SCAN's bulk lattice along its plane, in the shortest repeat. PBEsol relaxed all its atoms, both as cut and from a shaken start with no symmetry. The shaken one ended no lower, to within 6 meV, so r²SCAN then relaxed the other. Longer repeats and other packings weren't searched, so it needn't be the lowest form, and a real film might reconstruct or break up. r²SCAN's relaxation has 0.1 eV of smearing, and k-points that span 40 Å or more. With those it also tried a start with parallel moments and one with mixed signs, and larger moments where a start didn't settle. The cell is 0.129 eV lower with moments, so it was relaxed again with them, and the other methods start from those. Each method's final run also started from larger moments, whose state is taken, with no further relaxation, if it's over 3 meV lower. Another magnetic order may be lower still.", "tests": "Our sums gave free electrons' exact conductance within 1% in one, two and three dimensions, but they can miscount at a node or a small gap, usually upwards, unless the mesh there is very fine. Several metals' bulk conductances are within about 1% of those that a second code, our DFT code, gave by another method, and CoSi's and CuAl2's within 3%. A finer mesh moved most tested bulks' by at most about 1%. In seven films, of Cu, Ru, Mo, NiAl, MoP, CoSi and NbAs, a cutoff of 600 eV, 5 Å more vacuum, denser k-points or a finer mesh for the bands moved r²SCAN's conductance by at most 1.1%, its excess energy by 0.4% and its work function by 0.03 eV (0.7%). ", "lab_check": "The conductance hasn't been checked against measurements. The work functions missed our check, on 24 clean faces of ten elements, in films of 1.5 nm or more, against Derry, Kern and Worth's recommended values (as arXiv:1902.07811 quotes them). On average r²SCAN's were 0.28 eV (5.9%) off, PBEsol's 0.20 eV (4.2%) and RPBE's 0.41 eV (8.7%), mostly too low, where our mark was 5%. Their changes between faces were 38 to 43% off, against a mark of 35%, though about 89% had the right sign.", "doubts": ["Some of these results are doubtful; see the notes after them."], "results": {"r²SCAN": {"ballistic_conductance_along": {"[010]": {"in_quanta_of_2e2_over_h_per_nm_of_width": 6.06, "per_area_of_the_cross_section_per_fOhm_m2": 0.2, "the_bulk's_per_fOhm_m2": 0.0381, "over_the_bulk's": 5.26, "quanta_with_the_chemical_potential_shifted_by_eV": {"-0.2": 8.32, "-0.1": 6.76, "+0.1": 4.68, "+0.2": 4.31}, "percent_in_the_up_spin": 46, "conductivity_over_the_bulk's_if_all_states_had_one_lifetime": 3.82}, "[100]": {"in_quanta_of_2e2_over_h_per_nm_of_width": 6.18, "per_area_of_the_cross_section_per_fOhm_m2": 0.204, "the_bulk's_per_fOhm_m2": 0.0381, "over_the_bulk's": 5.37, "quanta_with_the_chemical_potential_shifted_by_eV": {"-0.2": 8.87, "-0.1": 7.47, "+0.1": 5.27, "+0.2": 4.92}, "percent_in_the_up_spin": 47, "conductivity_over_the_bulk's_if_all_states_had_one_lifetime": 4.18}}, "density_of_states_at_the_chemical_potential_per_eV_and_atom_of_the_conductor": 0.263, "the_bulk's_density_of_states": 0.0314, "mean_of_the_two_faces'_work_functions_eV": 4.68, "excess_energy_eV_per_atom": 0.204, "excess_energy_per_nominal_surface_J_m2": 2.21, "moments_in_the_atoms'_spheres_muB": {"least": -0.03, "most": 0.81, "sum": 0.84}}, "PBEsol": {"lengths_scaled_by": 0.994, "ballistic_conductance_along": {"[010]": {"in_quanta_of_2e2_over_h_per_nm_of_width": 8.0, "per_area_of_the_cross_section_per_fOhm_m2": 0.266, "the_bulk's_per_fOhm_m2": 0.0376, "over_the_bulk's": 7.07, "quanta_with_the_chemical_potential_shifted_by_eV": {"-0.2": 10.9, "-0.1": 9.67, "+0.1": 6.02, "+0.2": 4.93}, "percent_in_the_up_spin": 54, "conductivity_over_the_bulk's_if_all_states_had_one_lifetime": 5.04}, "[100]": {"in_quanta_of_2e2_over_h_per_nm_of_width": 8.68, "per_area_of_the_cross_section_per_fOhm_m2": 0.289, "the_bulk's_per_fOhm_m2": 0.0376, "over_the_bulk's": 7.68, "quanta_with_the_chemical_potential_shifted_by_eV": {"-0.2": 11.3, "-0.1": 10.7, "+0.1": 6.88, "+0.2": 6.01}, "percent_in_the_up_spin": 53, "conductivity_over_the_bulk's_if_all_states_had_one_lifetime": 5.66}}, "density_of_states_at_the_chemical_potential_per_eV_and_atom_of_the_conductor": 0.324, "the_bulk's_density_of_states": 0.0321, "mean_of_the_two_faces'_work_functions_eV": 4.64, "excess_energy_eV_per_atom": 0.219, "excess_energy_per_nominal_surface_J_m2": 2.39, "moments_in_the_atoms'_spheres_muB": {"least": 0.0, "most": 0.5, "sum": 0.52}}, "RPBE": {"lengths_scaled_by": 1.0099, "ballistic_conductance_along": {"[010]": {"in_quanta_of_2e2_over_h_per_nm_of_width": 6.73, "per_area_of_the_cross_section_per_fOhm_m2": 0.22, "the_bulk's_per_fOhm_m2": 0.0378, "over_the_bulk's": 5.84, "quanta_with_the_chemical_potential_shifted_by_eV": {"-0.2": 10.0, "-0.1": 8.25, "+0.1": 4.9, "+0.2": 4.32}, "percent_in_the_up_spin": 50, "conductivity_over_the_bulk's_if_all_states_had_one_lifetime": 4.21}, "[100]": {"in_quanta_of_2e2_over_h_per_nm_of_width": 7.49, "per_area_of_the_cross_section_per_fOhm_m2": 0.245, "the_bulk's_per_fOhm_m2": 0.0378, "over_the_bulk's": 6.5, "quanta_with_the_chemical_potential_shifted_by_eV": {"-0.2": 10.2, "-0.1": 9.24, "+0.1": 5.58, "+0.2": 5.2}, "percent_in_the_up_spin": 49, "conductivity_over_the_bulk's_if_all_states_had_one_lifetime": 4.83}}, "density_of_states_at_the_chemical_potential_per_eV_and_atom_of_the_conductor": 0.326, "the_bulk's_density_of_states": 0.0355, "mean_of_the_two_faces'_work_functions_eV": 4.46, "excess_energy_eV_per_atom": 0.18, "excess_energy_per_nominal_surface_J_m2": 1.91, "moments_in_the_atoms'_spheres_muB": {"least": -0.01, "most": 0.67, "sum": 0.69}}, "PBEsol+SOC": {"no_result": "It's magnetic in PBEsol, and we added spin–orbit coupling only where there are no moments."}}, "agreement_on_the_conductance_per_area": {"[010]": {"range_across_methods_as_percent_of_their_mean": 29, "it_is": "above the bulk's in every method"}, "[100]": {"range_across_methods_as_percent_of_their_mean": 34, "it_is": "above the bulk's in every method"}}, "inside_the_film": {"about": "In r²SCAN. The shares of the conductance along [010] weigh each state by its projections on the atoms' spheres, which favour d orbitals.", "layers": 16, "spacings_of_the_top_layers_in_the_bulk_and_here_A": [[0.968, 0.746], [1.962, 1.997], [0.968, 0.976]], "percent_of_the_conductance_by_layer_from_the_top": [["Ta", 22.2], ["As", 2.4], ["Ta", 13.6], ["As", 1.5], ["Ta", 10.4], ["As", 1.1], ["Ta", 6.3], ["As", 0.9], ["Ta", 5.5], ["As", 1.2], ["Ta", 6.8], ["As", 1.2], ["Ta", 6.9], ["As", 1.9], ["Ta", 8.0], ["As", 10.1]]}, "structure_in_r²SCAN": {"repeat_A": [[3.4446, 0.0, 0.0], [0.0, 3.4446, 0.0]], "currents'_directions": {"[010]": [1.0, 0.0, 0.0], "[100]": [0.0, -1.0, 0.0]}, "atoms_A": [["As", 0.0, 1.722, 7.409], ["Ta", 1.722, 0.0, 8.46], ["As", 0.0, 0.0, 10.423], ["Ta", 1.722, 1.722, 11.418], ["As", 1.722, 0.0, 13.379], ["Ta", 0.0, 1.722, 14.358], ["As", 1.722, 1.722, 16.321], ["Ta", 0.0, 0.0, 17.294], ["As", 0.0, 1.722, 19.255], ["Ta", 1.722, 0.0, 20.225], ["As", 0.0, 0.0, 22.185], ["Ta", 1.722, 1.722, 23.153], ["As", 1.722, 0.0, 25.113], ["Ta", 0.0, 1.722, 26.089], ["As", 1.722, 1.722, 28.086], ["Ta", 0.0, 0.0, 28.832]], "their_moments_muB": [0.0, 0.0, 0.0, 0.0, 0.0, 0.0, 0.0, 0.0, 0.0, 0.0, 0.0, 0.03, 0.0, 0.02, -0.03, 0.81]}, "notes_on_the_results": {"doubts": ["A start with moments didn't settle or gave no result, so a lower magnetic state may be missed.", "The density hadn't fully settled in the relaxation's last step, so the structure and the moments that are listed with it are less sure.", "It has moments in r²SCAN, unlike the bulk in these runs. r²SCAN tends to overestimate a metal's moments, so they may be too large or spurious."]}, "run_times": ["r²SCAN relaxation of a bulk crystal, in VASP, 2 runs (4 atoms): 40 to 210 s each on 16 vCPUs (AMD EPYC, Intel Xeon).", "r²SCAN bands of a bulk crystal, in VASP (4 atoms): 4,502 s on 32 vCPUs (Intel Xeon).", "PBEsol relaxation of a bulk crystal, in VASP, 2 runs (4 atoms): 20 to 116 s each on 16 vCPUs (AMD EPYC).", "PBEsol bands of a bulk crystal, in VASP (4 atoms): 2,964 s on 32 vCPUs (AMD EPYC).", "RPBE relaxation of a bulk crystal, in VASP, 2 runs (4 atoms): 23 to 119 s each on 16 vCPUs (AMD EPYC).", "RPBE bands of a bulk crystal, in VASP (4 atoms): 3,345 s on 32 vCPUs (AMD EPYC).", "PBEsol bands with spin–orbit coupling of a bulk crystal, in VASP (4 atoms): 20,873 s on 32 vCPUs (Intel Xeon).", "PBEsol relaxation of a film, in VASP, 2 runs (16 atoms): 652 to 1,090 s each on 16 vCPUs (Intel Xeon).", "r²SCAN relaxation of a film, in VASP, 2 runs (16 atoms): 1,786 to 2,328 s each on 16 vCPUs (Intel Xeon).", "r²SCAN single point of a film, in VASP, 3 runs (16 atoms): 2,186 to 19,923 s each on 16 vCPUs (AMD EPYC, Intel Xeon).", "single point or bands in VASP, with no result: 24,853 s on 16 vCPUs (Intel Xeon).", "r²SCAN bands of a film, in VASP (16 atoms): 20,331 s on 16 vCPUs (Intel Xeon).", "r²SCAN single point of a bulk crystal, in VASP (4 atoms): 140 s on 16 vCPUs (AMD EPYC).", "PBEsol bands of a film, in VASP (16 atoms): 3,508 s on 16 vCPUs (AMD EPYC).", "PBEsol single point of a film, in VASP (16 atoms): 1,029 s on 16 vCPUs (Intel Xeon).", "PBEsol single point of a bulk crystal, in VASP (4 atoms): 45 s on 16 vCPUs (Intel Xeon).", "RPBE bands of a film, in VASP (16 atoms): 2,955 s on 16 vCPUs (Intel Xeon).", "RPBE single point of a film, in VASP (16 atoms): 1,621 s on 16 vCPUs (AMD EPYC).", "RPBE single point of a bulk crystal, in VASP (4 atoms): 52 s on 16 vCPUs (AMD EPYC)."]}